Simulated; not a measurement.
{"formula": "Zn4Ga3Al4", "space_group": "Amm2", "property": "relaxed structure and formation energy", "method": {"name": "r²SCAN", "program": "dft", "known_error": "On alloys and other crystals with few anions or none in our tests, it missed measured formation enthalpies by 0.05 eV per atom and volumes by 1.5% on average. Its competing phases and elements may have used any of our builds. Put on one zero, their energies agreed within 0.13 meV per atom in nine of ten, but about one magnetic run in fifty ended in another state."}, "notes": ["A learned potential took the relaxation's first steps, and DFT finished it. No distortion of lower symmetry was looked for, except any that an order of spins or orbitals brings, so the crystal may be unstable against one.", "The hull is built from a list of measured and predicted phases of these elements, in the same method. Most of those were relaxed by a learned potential and then loosely by DFT, which in a few left the potential's cell as it was.", "The states at the Fermi level are averaged over about 0.1 eV.", "A label such as Zn1 counts that element's sites, in the structure's order.", "The formation energy is relative to hcp Zn, α-Ga and fcc Al.", "Our list of phases has no other structure of this formula, so none was compared."], "values": {"formation_energy_eV_per_atom": 0.1, "energy_above_hull_meV_per_atom": 100, "cohesive_energy_eV_per_atom": 2.52, "band_gap_eV": 0.0, "states_at_fermi_level_per_eV_per_atom": 0.32, "unenhanced_sommerfeld_coefficient_mJ_per_K2_per_mol_of_atoms": 0.75, "density_g_per_cm3": 5.29, "volume_Å3_per_atom": 16.52, "magnetic_order": "none", "dimensions_of_bonding": 3, "is_polar": true, "nearest_neighbours_Å": {"Zn–Al": 2.63, "Zn–Zn": 2.65, "Zn–Ga": 2.7, "Ga–Ga": 2.76}, "neighbours": {"Zn1": "4 Al (2 at 2.75 and 2 at 2.82 Å), 6 Ga (2 at 2.76 and 4 at 2.86 Å) and 2 Zn at 2.90 Å [cuboctahedron]", "Zn2": "2 Zn at 2.65 Å, 4 Ga at 2.73 Å and 4 Al (2 at 2.79 and 2 at 2.80 Å)", "Zn3": "4 Al (1 at 2.63, 2 at 2.73 and 1 at 2.90 Å), 2 Zn at 2.65 and 2.90 Å and 4 Ga (2 at 2.70 and 2 at 2.91 Å)", "Ga1": "2 Ga at 2.76 Å, 6 Zn (2 at 2.76 and 4 at 2.91 Å) and 4 Al (2 at 2.77 and 2 at 2.79 Å) [cuboctahedron]", "Ga2": "6 Zn (2 at 2.70, 2 at 2.73 and 2 at 2.86 Å), 1 Ga at 2.76 Å and 4 Al (1 at 2.81, 2 at 2.87 and 1 at 2.89 Å)", "Al1": "4 Zn (2 at 2.75 and 2 at 2.90 Å), 4 Ga (2 at 2.79 and 2 at 2.89 Å) and 4 Al at 2.81 Å [cuboctahedron]", "Al2": "4 Zn (2 at 2.63 and 2 at 2.79 Å), 4 Al at 2.77 Å and 2 Ga at 2.81 Å", "Al3": "4 Zn (2 at 2.73, 1 at 2.80 and 1 at 2.82 Å), 3 Ga (1 at 2.77 and 2 at 2.87 Å) and 4 Al (2 at 2.77 and 2 at 2.81 Å)"}, "lowest_mixture_of_other_formulas": [{"formula": "Al", "share_of_atoms": 0.364}, {"formula": "Zn", "share_of_atoms": 0.364}, {"formula": "Ga", "share_of_atoms": 0.273}], "energy_above_that_mixture_meV_per_atom": 100}, "structure": {"cell": {"a": 7.922, "b": 3.935, "c": 11.655}, "sites": [["Zn", "2a", 0, 0, 0], ["Zn", "2b", 0.5, 0, 0.0018], ["Zn", "4c", 0.271, 0, 0.1678], ["Ga", "2a", 0, 0, 0.6661], ["Ga", "4c", 0.2609, 0, 0.5093], ["Al", "2a", 0, 0, 0.3355], ["Al", "2b", 0.5, 0, 0.3317], ["Al", "4c", 0.2534, 0, 0.83]], "relaxed_in": "r²SCAN", "before_relaxation": {"source": "a calculated one from the Alexandria database", "space_group": "Amm2", "cell": {"a": 8.216, "b": 3.928, "c": 11.777}, "sites": [["Zn", "2a", 0, 0, 0], ["Zn", "2b", 0.5, 0, 0.0009], ["Zn", "4c", 0.2742, 0, 0.1683], ["Ga", "2a", 0, 0, 0.6675], ["Ga", "4c", 0.2631, 0, 0.5072], ["Al", "2a", 0, 0, 0.3369], ["Al", "2b", 0.5, 0, 0.3293], ["Al", "4c", 0.2534, 0, 0.8308]]}}, "notes_on_the_results": {"notes": ["No lower state came from starting with parallel spins."]}, "run_times": {"relaxation_and_ground_state": ["The learned potential PET-MAD, first guess at the structure, which DFT may not use (11 atoms): 13 s on 4 vCPUs (AMD EPYC).", "r²SCAN single point, 5 runs (11 atoms): from 16 s (162 k-points, spin-polarised, light settings) to 42 s (540 k-points) on 4 vCPUs, summing to 2.1 min.", "r²SCAN relaxation, 2 runs (11 atoms): 23 s (240 k-points, 7 steps) and 24 s (540 k-points, 4 steps) on 16 vCPUs (Intel Xeon).", "r²SCAN single point with band energies (11 atoms, 240 k-points, bands at 204 k-points): 18 s on 16 vCPUs (Intel Xeon).", "Together these used 27 vCPU-minutes."]}}